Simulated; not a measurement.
{"formula": "InGa7N8", "space_group": "Cm", "property": "surface energy and band edges", "of": {"face": "(2 0 -1)", "terminations": ["N (out of 3 N), with InGa3 at 1.96 Å beneath it as cut", "2 N (out of 3 N), with N at 0.15 Å beneath it as cut"]}, "method": {"name": "r²SCAN on a slab", "program": "dft"}, "notes": ["The cut shares one plane's atoms unevenly between the two sides, and a face that ends in a whole plane can have very different values.", "The cut breaks 13.8 Ga–N (1.97 to 1.99 Å) and 2.8 In–N (2.12 Å) bonds per nm², for the two new faces together.", "The slab's two sides differ, so its energy and stress are their means, and any pair of numbers is in the order of the terminations.", "The slab is bare and stoichiometric. A learned potential (PET-OMat) chose its cut.", "The remaining notes are on the crystal's structure and ground state.", "The gap in r²SCAN is typically 20 to 30% too narrow, by our tests."], "caution": "Some of these results are doubtful; see the notes after them.", "values": {"mean_surface_energy_J_per_m2": null, "ionisation_energy_eV": null, "electron_affinity_eV": null}, "structure": {"cell": {"a": 10.509, "b": 6.455, "c": 7.669, "beta": 133.15}, "sites": [["In", "2a", 0, 0, 0], ["Ga", "2a", 0.0865, 0, 0.6668], ["Ga", "2a", 0.501, 0, 0.0054], ["Ga", "2a", 0.578, 0, 0.6665], ["Ga", "4b", 0.2498, 0.2524, 0.5026], ["Ga", "4b", 0.3363, 0.2496, 0.1729], ["N", "2a", 0.2018, 0, 0.0009], ["N", "2a", 0.2747, 0, 0.6686], ["N", "2a", 0.69, 0, 0.0039], ["N", "2a", 0.7544, 0, 0.6489], ["N", "4b", 0.0246, 0.2636, 0.1807], ["N", "4b", 0.4376, 0.2522, 0.5038]], "relaxed_in": "r²SCAN", "starting_structure": "an ordered model of a disordered alloy, made by putting other elements into a structure from the Materials Project or the Crystallography Open Database and relaxing it with the learned potential PET-OMat", "slab": {"atoms": 48, "thickness_A": 15.8, "surface_cell": {"a": 6.45, "b": 6.46, "gamma": 120.0}}}, "ground_state": {"method": "r²SCAN", "program": "dft", "energy_above_hull_meV_per_atom": 30, "magnetic_order": "none"}, "notes_on_the_results": {"notes": ["As cut, the slab has an electric field inside, from a polar cut or from charge that passes between its sides, and it wasn't relaxed. Another termination of this face needn't have one. Such a field tilts a slab's levels, and makes its energy depend on its thickness. So its figures are unreliable, and none is given as a value."], "on_the_method": {"known_error": "None applies, since it gives no value."}}, "run_times": {"this_property": ["The learned potential PET-OMat, first guess at the structure, which DFT may not use (16 atoms): 10 s on 4 vCPUs (AMD EPYC).", "The learned potential PET-OMat, screening and relaxations of candidate slabs, 4 runs (at most 128 atoms): from 66 s (1 face) to 8.4 min (14 faces) on 16 vCPUs, summing to 14 min.", "r²SCAN single point, 19 runs: from 14 s (64 atoms, 4 k-points, cell with vacuum) to 4.4 min (80 atoms, 81 k-points, cell with vacuum) on 16 vCPUs (AMD EPYC), summing to 21 min.", "r²SCAN single point, 8 runs: from 7 s (32 atoms, 4 k-points, cell with vacuum) to 19 s (32 atoms, 16 k-points, cell with vacuum) on 4 vCPUs (AMD EPYC), summing to 93 s.", "r²SCAN relaxation in a fixed cell, 9 runs (cell with vacuum): from 13 s (32 atoms, 9 k-points, 4 steps) to 3.4 min (80 atoms, 36 k-points, 5 steps) on 16 vCPUs (AMD EPYC), summing to 7.5 min.", "r²SCAN single point with band energies, 3 runs (cell with vacuum): from 23 s (48 atoms, 16 k-points, bands at 13 k-points) to 1.7 min (96 atoms, 8 k-points, bands at 17 k-points) on 16 vCPUs (AMD EPYC), summing to 2.6 min.", "r²SCAN single point with band energies, 2 runs (16 atoms, bands at 1 k-point): 5 s (32 k-points) and 6 s (45 k-points) on 4 vCPUs (AMD EPYC).", "HSE06 single point (16 atoms, 45 k-points): 17 s on 16 vCPUs (AMD EPYC).", "HSE06 single point, 4 runs (cell with vacuum): from 1.8 min (32 atoms, 4 k-points) to 60 min (48 atoms, 16 k-points) on 16 vCPUs (AMD EPYC), summing to 85 min.", "Together these used 35 vCPU-hours.", "These runs were for 6 cuts of its faces together."]}}